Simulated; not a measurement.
{"formula": "Ta2O5", "space_group": "C2/c", "property": "point defect", "of": {"defect": "interstitial N"}, "method": {"name": "DD-RSH-CAM supercell at one k-point, with the atoms relaxed from where r²SCAN left them after a search in PBEsol, and corrected for its size, with r²SCAN's changes of energy in a larger supercell of 168 atoms", "program": "VASP 6.6.1, with our DFT code for the band gap and the permittivities, and pydefect 0.10.1 for the correction", "known_error": "This sort of defect wasn't checked systematically, but donors' levels deeper than 0.1 eV were 0.4 eV from measured ones on average, and anion vacancies' 0.2 eV; those tests had no larger supercell and no relaxation in the hybrid. This method failed a later check on impurities of many sorts, though it would have passed without the cases in Ge. It missed 6 of 24 measured levels, and we allowed at most a fifth. With each missed one put at a band edge, it was off by 19% of the gap on average, and a guess of mid-gap by 28%. That leaves out 82 more, which it hadn't settled or hadn't been run for. Of the 17 in hosts other than Ge it missed 3, and was off by 14%, against that guess's 25%."}, "notes": ["Charges from +3 to −3 were calculated, in a supercell of 70 atoms whose images lie 9.7 Å apart. There, at one mean-value k-point, away from Γ, VASP relaxed 50 defect structures with PBEsol, and then, with r²SCAN, the best at each charge that the defect held. A relaxation stops, often at its first step in the second functional, once it is predicted to gain under 4 meV more in the first or 8 meV in the second, and that gain is counted. One that runs out of steps may have up to 50 meV left. The size correction (after Kumagai and Oba) uses a static permittivity of 20 to 47 by axis.", "The search stops at a charge of +3, though the defect has more electrons to lose. So a level may be missing where the Fermi level is low.", "Each charge's spin was chosen at a k-point that splits degenerate levels, and in PBEsol unless another came close there, so a higher one may be the true one. Only its likeliest places were calculated, so a lower one may have been missed. Only the nearest neighbours are listed, so longer bonds may be left out.", "The remaining notes are on the crystal's structure and ground state.", "In a wide-gap oxide of Ti, V, Nb, Ta, Mo or W, the gap in r²SCAN is typically 0 to 15% below the measured edge of absorption, by our tests."], "caution": "Some of these results are doubtful; see the notes after them.", "structure": {"cell": {"a": 12.82, "b": 4.867, "c": 5.534, "beta": 103.83}, "sites": [["Ta", "8f", 0.1403, 0.2463, 0.2653], ["O", "4e", 0, 0.1032, 0.25], ["O", "8f", 0.1103, 0.4452, 0.975], ["O", "8f", 0.2049, 0.0707, 0.6276]], "relaxed_in": "r²SCAN", "starting_structure": "a calculated one from the Open Quantum Materials Database"}, "values": {"host_band_gap_eV": 5.71, "stable_charges": null, "transition_levels": [{"charges": "+3/0", "above_valence_band_eV": null, "below_conduction_band_eV": null}, {"charges": "0/-1", "above_valence_band_eV": 3.78, "below_conduction_band_eV": 1.93}, {"charges": "-1/-3", "above_valence_band_eV": 4.55, "below_conduction_band_eV": 1.16}]}, "ground_state": {"method": "r²SCAN", "program": "our DFT code", "energy_above_hull_meV_per_atom": 0, "magnetic_order": "none"}, "notes_on_the_results": {"notes": ["VASP then relaxed the perfect cell and eight of the defect's structures in DD-RSH-CAM, on the same lattice. The perfect cell's atoms moved by up to 0.07 Å, which gained 0.40 eV, and the defect's structures were given the same moves beforehand. The valence-band top is the perfect cell's highest level, moved by r²SCAN's step from its k-point to the true top. The gap of 5.71 eV is DD-RSH-CAM's by our DFT code on r²SCAN's structure, plus the 0.03 eV by which relaxing widened it at the cell's k-point. These values leave out spin–orbit coupling, which narrows the ground state's gap by 0.04 eV. DD-RSH-CAM's share of exact exchange falls from 100% at short range to 20% at long range, which is the inverse of the crystal's electronic permittivity, and is half way between at 0.3 Å. Where a band edge is made of d levels whose shell isn't full, DD-RSH-CAM's gap can be far too wide: by 1 to 3 eV in the monoxides from MnO to NiO (Liu et al., 2020, J. Phys.: Condens. Matter 32, 015502). In our tests it is 0.7 eV too wide in TiO₂, whose shell is empty, and in LiCoO₂, whose cobalt has no moment, it is 6.5 eV where HSE06 gives 4.2.", "The study in r²SCAN has these doubts. The closed shell at a charge of +1 came out unstable beside a stable open one, from whose structure it wasn't started. So a lower form or spin of it may have been missed, and its energy and levels aren't settled. That charge may be the lowest in mid-gap, so the energy there isn't settled. The hybrid started only from its structures, so a level beside a charge of +1 isn't settled here either.", "With r²SCAN, VASP also relaxed the states that are stable or nearly so in a larger supercell, of 168 atoms whose images lie 12.8 Å apart, and corrected them likewise. That changed their energies by +0.12 eV at +3, +0.09 eV at +2, +0.05 eV at +1, −0.01 eV at 0, 0.00 eV at −1, +0.12 eV at −2 and +0.28 eV at −3. DD-RSH-CAM wasn't run in that cell, and its energies at those charges are given the same changes. A still larger cell might move a level by up to as much again, either way.", "As the Fermi level rises through the gap, the defect's charge seems to go from +3 to 0, then −1, then −3. (+3/0) isn't settled, and came out 2.95 eV above the valence-band top and 2.76 eV below the conduction-band bottom. It takes more than one electron at once (negative U), and there the charge +2 lies 0.16 eV higher and +1 lies 0.41 eV higher. (0/−1) lies 3.78 eV above the valence-band top and 1.93 eV below the conduction-band bottom. (−1/−3) lies 4.55 eV above the valence-band top and 1.16 eV below the conduction-band bottom. It takes more than one electron at once (negative U), and there the charge −2 lies 1.28 eV higher.", "Counting from the valence-band top, the study from r²SCAN's energies, in HSE06's gap of 4.7 eV, has (+3/0) at 2.22 eV; (0/−1) at 2.92 eV; (−1/−3) at 3.58 eV. That puts (+3/0) 2.47 eV, (0/−1) 1.77 eV and (−1/−3) 1.12 eV below HSE06's conduction-band bottom. Not all of that study's levels are settled.", "At a charge of −3, it has 4 Ta at 2.10 to 2.15 Å and 3 O at 2.16 to 2.32 Å, and one O atom has moved 1.1 Å away from it. At a charge of −1, it has 1 O at 1.44 Å, and one O atom has moved 1.1 Å away from it. At a charge of 0, with one unpaired electron and 83% of the atoms' spin on one N and one O, it has 1 O at 1.28 Å, and one O atom has moved 1.1 Å away from it. At a charge of +3, it has 2 O at 1.25 Å.", "At a charge of +1 it can rearrange, but the best such structure that was found misses being stable by 0.41 eV where it comes nearest: it has 2 O at 1.40 to 1.43 Å.", "The defect's own relaxation in DD-RSH-CAM gained 0.18 eV at +3, 0.09 eV at +2, 0.08 eV at +1, 0.08 eV at 0, 0.03 eV at −1, 0.04 eV at −2 and 0.07 eV at −3.", "The following capture's numbers are only for information, and aren't settled, since one of its two states isn't counted as stable. At a charge of +2 the defect can capture a hole from the valence-band top, which frees 3.11 eV. The atoms then move, by 10.5 amu^½ Å in mass-weighted distance, and give 2.55 eV to phonons, so the emission peaks at 0.56 eV. Of that relaxation, 0.38 eV is the correction for the cell's size, mostly for the ions' polarisation beyond it. The motion and its forces are only those within the cell. By the forces that set off that motion, the phonons' mean energy is 73 meV, and so the Huang–Rhys factor is 35. That makes the band 1.01 eV wide at half its height in the cold, and 1.08 eV at 300 K. The two states' parabolas cross 0.03 eV up, which is the classical barrier to capture without light. Any error in DD-RSH-CAM's gap passes into these energies. This capture is at the level (+3/+2), 3.11 eV above the valence-band top and 2.60 eV below the conduction-band bottom. That isn't among the levels above, since the state at a charge of +2 misses being stable by 0.16 eV where it comes nearest. In that state, with one unpaired electron and 64% of the atoms' spin on one N, it has 2 O at 1.33 Å.", "This defect has no settled list of stable charges in r²SCAN, HSE06 or DD-RSH-CAM, so the functionals aren't compared on those, or on whether it has donor or acceptor levels. Of the levels that can be compared, (0/−1) differs most: r²SCAN, HSE06 and DD-RSH-CAM put it 62%, 63% and 66% of the way up their gaps, and differ by 4% of the gap. Levels that aren't settled in r²SCAN, HSE06 or DD-RSH-CAM are left out of this comparison, and the functionals may differ more on those. These results aren't independent: each hybrid starts from r²SCAN's structures and spins and tries no other charge, and r²SCAN takes HSE06's band edges.", "Across a series of dopants between the atoms in this crystal, r²SCAN, HSE06 and DD-RSH-CAM mostly agree on the trend of the levels that all three give as values. Among 7 dopants, 13 pairs of those levels have the same charges and lie at least 5% of the gap apart in some functional, and all three put 11 of these pairs in the same order. That leaves out any level that one of them doesn't settle, on which they may agree less. On whether a dopant can turn positive, negative, both or neither anywhere in the gap, they agree for 6 of the 6 whose stable charges all three give."]}, "run_times": {"this_property": ["Our DFT code, r²SCAN DFPT permittivity and Born charges with their ground state (14 atoms, 60 k-points, further k-points of its own for the field's response): 9 s on 16 vCPUs (Intel Xeon).", "Our DFT code, RPA@r²SCAN dielectric matrix at one q-point with its ground state (14 atoms, 6 k-points, 699 empty bands, 150 eV screening cutoff): 12 s on 16 vCPUs (AMD EPYC).", "Our DFT code, DD-RSH-CAM single point (14 atoms, 36 k-points): 28 s on 16 vCPUs (AMD EPYC).", "Our DFT code, DD-RSH-CAM's screened stand-in single point with band energies (14 atoms, 36 k-points, bands at 7 k-points): 66 s on 16 vCPUs (AMD EPYC).", "Our DFT code, r²SCAN single point (14 atoms, 60 k-points): 4 s on 4 vCPUs (AMD EPYC).", "Our DFT code, HSE06 single point with band energies (14 atoms, 36 k-points, bands at 7 k-points): 61 s on 16 vCPUs (AMD EPYC).", "Our DFT code, r²SCAN single point with band energies (14 atoms, 120 k-points, bands at 4 k-points): 8 s on 4 vCPUs (AMD EPYC).", "Our DFT code, r²SCAN DFPT Γ-point phonons, permittivity and Born charges with their ground state (14 atoms, 60 k-points, further k-points of its own for the field's response): 23 s on 16 vCPUs (AMD EPYC).", "pydefect, finite-size charge corrections, 77 runs: 2 to 4 s each on 4 vCPUs (AMD EPYC), summing to 3.0 min.", "Its runs, timed or not, include those on the perfect crystal, and the semilocal search for the defect's structures."]}}